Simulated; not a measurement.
{"material": "amorphous Si₄₇N₂₅H₁₉C₉ at 2.020 g/cm³", "family": "covalent amorphous films", "design": {"base": "Si", "second": "N", "second_percent": 25, "third": "H", "third_percent": 19, "fourth": "C", "fourth_percent": 9, "packing": 79}, "nominal_atomic_percent": {"C": 9.0, "H": 19.0, "N": 25.0, "Si": 47.0}, "method": "One cell of this glass, which learned potentials quenched from the melt and DFT then relaxed. One cell's values scatter about the glass's. Springs hindered gas molecules from forming while it was hot, and where there is Si they also hinder any O from bonding to C or H. The density is an input. So fast a quench leaves far more dangling bonds than a real film has, and the composition may really crystallise or unmix. VASP then calculated the cells in r²SCAN+rVV10 at one k-point, without spin. A cell counts as relaxed if no force is over 0.15 eV/Å. A learned potential proposes how the ions follow a strain or a field, and directions in which it slides are pinned. That can leave one cell's modulus a fifth too high. The moduli are Voigt's averages, an upper bound. Neighbours are counted within 0.4 Å of the sum of their covalent radii but not across four-membered rings, and their means are over the atoms other than hydrogen. The mean bond length averages each kind of bond's median, and leaves out bonds to hydrogen. The formation energy is from the elements' crystals and molecules, whose runs had their own cutoff and k-meshes, with no correction. The electrons' responses are plain r²SCAN's. The spectrum is of independent electrons on a finer mesh, with the empty bands raised by HSE06's shift. The index is at 633 nm, from ε∞ in a finite field, with that spectrum's dispersion. A defect's absorption can pull a cell's index below √ε∞.", "check_against_measurements": {"summary": "Against measurements on deposited films, at their measured densities, this method's mean error, and its root-mean-square error in a change, were: Young's modulus 15% high and 31% (9 cases, and 4 with no value); index 31% high and 76% (10 cases, and 7 with no value); dielectric constant κ 4% low and 23% (13 cases, and 1 with no value). Over amorphous materials of all sorts, they were 1% high and 2% for 50 bond lengths, and 1% high and 13% for 53 coordination numbers. The index did no better than predicting no change. No formation energy or thermal conductivity was compared.", "properties": {"Young's modulus": {"bar": "missed, with an error in a change of 31%, against a bar of 22% and 143% for predicting no change", "least_change_taken_as_resolved": "37%"}, "dielectric constant κ": {"bar": "missed, with an error in a change of 23%, against a bar of 15% and 40% for predicting no change", "least_change_taken_as_resolved": "27%"}, "mean bond length": {"bar": "missed, with an error in a change of 2.7% among films, against a bar of 2% and 22% for predicting no change", "least_change_taken_as_resolved": "4%"}, "mean coordination number": {"bar": "missed, with an error in a change of 13% (15% among films), against a bar of 10% and 69% for predicting no change", "least_change_taken_as_resolved": "17%"}}, "failed": {"refractive index": "an error in a change of 76%, against a bar of 3.5% and 18% for predicting no change"}}, "atoms_in_the_cell": {"C": 10, "H": 21, "N": 29, "Si": 54}, "density_g_per_cm3": 2.02, "youngs_modulus_gpa": 90.703, "mean_coordination": 3.667, "mean_bond_length_angstrom": 1.966, "formation_energy_ev_per_atom": -0.325, "pressure_gpa": -0.524, "bulk_modulus_gpa": 57.073, "shear_modulus_gpa": 36.718, "hse06_gap_between_levels_at_gamma_ev": 1.034, "failures": ["It gave no response to a field. Its ε∞ was very uneven or far too large, as a level in the gap can make it, and is left out."], "structure_from_the_learned_potential": {"cubic_cell_side_angstrom": 11.927, "positions_angstrom": {"C": [[7.833, 6.59, 3.327], [4.187, 1.004, 11.2], [3.573, 5.684, 3.944], [2.124, 9.405, 0.728], [7.105, 5.368, 0.087], [11.757, 1.529, 5.639], [3.027, 2.023, 11.48], [6.073, 4.703, 0.652], [11.758, 2.75, 4.676], [8.583, 9.059, 1.207]], "H": [[4.969, 1.473, 10.598], [7.901, 0.109, 3.947], [7.352, 7.061, 2.474], [6.886, 6.225, 11.37], [4.815, 5.323, 8.683], [7.204, 5.761, 3.654], [4.068, 4.733, 4.186], [0.596, 1.582, 6.414], [0.677, 7.021, 4.278], [6.444, 6.167, 5.565], [5.909, 10.421, 3.291], [2.057, 1.519, 11.422], [7.058, 2.401, 8.882], [3.0, 2.79, 10.701], [6.559, 3.599, 3.082], [2.294, 9.884, 11.681], [3.822, 0.144, 10.631], [2.112, 4.154, 5.678], [3.986, 4.898, 10.876], [7.853, 7.343, 4.117], [6.336, 7.988, 11.522]], "N": [[10.63, 7.101, 2.512], [4.926, 9.51, 1.096], [7.752, 0.626, 10.721], [9.199, 10.099, 10.544], [9.801, 6.621, 11.852], [3.181, 9.437, 3.466], [0.995, 4.482, 3.21], [9.337, 4.61, 1.866], [10.99, 9.29, 0.613], [3.991, 7.001, 0.521], [1.876, 2.091, 2.256], [9.466, 11.896, 0.894], [9.503, 3.145, 6.384], [7.49, 9.073, 1.83], [0.467, 9.217, 2.962], [7.872, 2.301, 1.212], [3.175, 4.5, 1.391], [10.544, 0.1, 3.517], [0.437, 11.671, 1.405], [5.151, 8.672, 5.631], [1.492, 11.654, 3.869], [8.974, 2.528, 3.733], [6.44, 11.817, 1.144], [1.568, 6.829, 1.926], [4.861, 2.225, 1.652], [10.948, 2.276, 1.794], [10.014, 5.139, 4.481], [3.458, 11.729, 1.811], [4.039, 6.719, 4.603]], "Si": [[0.467, 9.93, 1.364], [2.041, 8.684, 6.412], [1.881, 0.382, 2.298], [9.865, 0.667, 8.526], [4.922, 8.307, 11.757], [0.387, 9.184, 9.306], [9.596, 10.289, 0.26], [11.54, 3.507, 9.145], [0.032, 1.039, 9.565], [3.469, 9.996, 1.824], [8.967, 5.116, 0.261], [11.035, 5.815, 5.766], [9.969, 3.462, 4.767], [10.035, 8.952, 9.492], [8.244, 1.967, 9.676], [6.27, 10.262, 1.872], [8.826, 8.628, 7.505], [0.353, 7.492, 7.629], [7.018, 9.845, 8.212], [1.696, 7.45, 10.269], [10.144, 4.396, 7.428], [0.411, 2.864, 2.856], [0.322, 7.5, 2.942], [7.873, 0.707, 0.526], [9.516, 3.724, 10.442], [10.048, 7.864, 1.087], [11.867, 11.918, 4.641], [2.304, 7.556, 0.553], [6.34, 3.16, 1.693], [9.296, 2.915, 2.087], [5.277, 10.039, 6.751], [3.203, 10.049, 7.951], [10.604, 8.146, 6.065], [9.967, 1.438, 6.402], [2.278, 5.399, 2.561], [9.135, 0.85, 4.28], [0.07, 10.104, 6.149], [7.295, 7.203, 8.528], [4.314, 5.307, 0.334], [3.673, 8.454, 4.741], [5.272, 6.948, 5.974], [10.236, 6.74, 10.147], [0.805, 4.325, 4.975], [1.074, 11.16, 8.202], [8.295, 11.272, 9.647], [8.722, 5.416, 8.978], [9.501, 5.873, 3.048], [4.824, 0.625, 0.981], [3.784, 8.34, 9.552], [5.023, 6.743, 8.28], [1.593, 9.948, 4.053], [0.358, 5.819, 9.333], [10.851, 0.523, 1.839], [3.201, 2.776, 1.277]]}}, "structure_relaxed_by_dft": {"cubic_cell_side_angstrom": 11.927, "positions_angstrom": {"C": [[7.818, 6.582, 3.315], [4.159, 0.985, 11.161], [3.564, 5.682, 3.951], [2.12, 9.409, 0.73], [7.102, 5.366, 0.077], [11.765, 1.533, 5.656], [3.016, 2.02, 11.438], [6.072, 4.706, 0.668], [11.778, 2.747, 4.679], [8.562, 9.031, 1.244]], "H": [[4.951, 1.437, 10.553], [7.903, 0.081, 3.939], [7.329, 6.999, 2.434], [6.872, 6.202, 11.335], [4.789, 5.349, 8.665], [7.212, 5.742, 3.673], [4.056, 4.736, 4.228], [0.619, 1.585, 6.422], [0.715, 7.033, 4.284], [6.427, 6.155, 5.579], [5.868, 10.496, 3.339], [2.034, 1.538, 11.354], [7.087, 2.416, 8.879], [3.02, 2.808, 10.676], [6.524, 3.558, 3.131], [2.329, 9.909, 11.698], [3.786, 0.116, 10.604], [2.128, 4.218, 5.649], [3.997, 4.921, 10.844], [7.822, 7.368, 4.076], [6.358, 8.014, 11.531]], "N": [[10.636, 7.064, 2.507], [4.924, 9.507, 1.14], [7.756, 0.622, 10.724], [9.177, 10.091, 10.542], [9.828, 6.59, 11.838], [3.137, 9.46, 3.501], [0.981, 4.482, 3.198], [9.314, 4.605, 1.867], [10.959, 9.276, 0.61], [4.005, 7.004, 0.538], [1.856, 2.101, 2.207], [9.436, 11.873, 0.908], [9.54, 3.139, 6.392], [7.492, 9.118, 1.917], [0.44, 9.208, 2.929], [7.848, 2.285, 1.232], [3.152, 4.507, 1.354], [10.542, 0.105, 3.526], [0.415, 11.667, 1.379], [5.158, 8.683, 5.605], [1.485, 11.69, 3.823], [8.977, 2.516, 3.733], [6.406, 11.815, 1.129], [1.568, 6.827, 1.908], [4.838, 2.232, 1.602], [10.93, 2.265, 1.79], [10.017, 5.116, 4.466], [3.443, 11.734, 1.79], [4.019, 6.722, 4.588]], "Si": [[0.447, 9.921, 1.336], [2.119, 8.695, 6.54], [1.865, 0.392, 2.245], [9.843, 0.626, 8.529], [4.941, 8.322, 11.791], [0.385, 9.203, 9.342], [9.553, 10.262, 0.263], [11.541, 3.498, 9.172], [0.053, 0.981, 9.507], [3.458, 10.0, 1.847], [8.965, 5.099, 0.252], [11.019, 5.811, 5.747], [9.977, 3.447, 4.762], [10.041, 8.961, 9.502], [8.259, 1.959, 9.679], [6.264, 10.284, 1.932], [8.84, 8.585, 7.522], [0.389, 7.504, 7.67], [6.986, 9.78, 8.226], [1.696, 7.45, 10.263], [10.137, 4.412, 7.445], [0.396, 2.858, 2.84], [0.316, 7.49, 2.937], [7.849, 0.699, 0.53], [9.509, 3.711, 10.448], [10.027, 7.835, 1.091], [11.886, 0.019, 4.625], [2.303, 7.559, 0.538], [6.322, 3.157, 1.72], [9.277, 2.912, 2.083], [5.383, 10.19, 6.595], [3.37, 10.077, 7.976], [10.634, 8.109, 6.101], [9.982, 1.43, 6.42], [2.26, 5.391, 2.532], [9.121, 0.847, 4.29], [0.141, 10.029, 6.064], [7.281, 7.261, 8.639], [4.321, 5.312, 0.314], [3.66, 8.469, 4.763], [5.284, 6.985, 6.007], [10.222, 6.731, 10.124], [0.805, 4.345, 4.964], [1.157, 11.095, 8.175], [8.252, 11.24, 9.638], [8.706, 5.4, 8.975], [9.487, 5.862, 3.053], [4.805, 0.62, 0.945], [3.781, 8.368, 9.581], [5.014, 6.777, 8.304], [1.525, 9.973, 4.032], [0.364, 5.797, 9.337], [10.827, 0.503, 1.835], [3.184, 2.783, 1.239]]}}, "run_times": ["melt and quenches on learned NEPs in LAMMPS, and an anneal on PET-MAD-S 1.6, 6 runs (113 to 115 atoms): 3,259 to 4,030 s each on 4 vCPUs (Intel Xeon).", "r²SCAN+rVV10 relaxation in VASP, 6 runs (113 to 115 atoms): 453 to 2,082 s each on 16 vCPUs (AMD EPYC, Intel Xeon).", "r²SCAN response to a field in VASP, 3 runs (113 to 114 atoms): 1,072 to 2,033 s each on 16 vCPUs (AMD EPYC, Intel Xeon).", "r²SCAN+rVV10 force constants in VASP, 3 runs (113 to 114 atoms): 604 to 1,237 s each on 16 vCPUs (AMD EPYC, Intel Xeon).", "r²SCAN+rVV10 elastic constants in VASP, 6 runs (113 to 115 atoms): 1,033 to 1,972 s each on 16 vCPUs (AMD EPYC, Intel Xeon).", "HSE06 levels in VASP, 4 runs (113 to 115 atoms): 99 to 522 s each on 16 vCPUs (AMD EPYC, Intel Xeon).", "r²SCAN optical spectrum in VASP, 4 runs (113 to 115 atoms): 698 to 906 s each on 16 vCPUs (AMD EPYC).", "r²SCAN response to a field in VASP (again, by damped steps, as the Born charges had missed their sum rule), 2 runs (113 to 114 atoms): 6,945 to 7,298 s each on 16 vCPUs (AMD EPYC).", "r²SCAN response to a field in VASP, with no result: 138 s on 16 vCPUs (AMD EPYC)."]}